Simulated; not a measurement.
{"formula": "CuCoP2O7", "space_group": "P1", "property": "magnetic ground state among collinear orders", "method": {"name": "r²SCAN+U (U = 2.3 eV on Co)", "program": "dft", "known_error": "On oxides and halides with a U in our tests, it told rightly whether a magnet has a net moment or is an antiferromagnet in 158 of 184, missed measured ordered moments by 0.3 μB on average, and gave an order to 10 of 11 that really have none."}, "notes": ["The moments are spins alone, and a site's is that within a sphere whose radius is about 0.4 of its atom's shortest bond.", "A label such as O2 counts that element's sites, in the structure's order.", "r²SCAN binds monovalent Cu in oxides too weakly against divalent Cu and the metal, by about 0.1 eV for each Cu atom in our test against measurement. So it makes Cu₂O unstable against CuO and Cu, though the real one is stable.", "With a U, an order of the d orbitals can distort a crystal far more than it really does."], "caution": "Some of these results are doubtful; see the notes after them.", "structure": {"cell": {"a": 4.557, "b": 5.224, "c": 5.421, "alpha": 101.21, "beta": 100.98, "gamma": 101.15}, "sites": [["Cu", "1a", 0, 0, 0], ["Co", "1a", 0.9878, 0.6484, 0.4092], ["P", "1a", 0.4226, 0.5138, 0.895], ["P", "1a", 0.6028, 0.1022, 0.4764], ["O", "1a", 0.2383, 0.6747, 0.7544], ["O", "1a", 0.2436, 0.3532, 0.0451], ["O", "1a", 0.2897, 0.9331, 0.3097], ["O", "1a", 0.5308, 0.3134, 0.6923], ["O", "1a", 0.7271, 0.6966, 0.0687], ["O", "1a", 0.7855, 0.9341, 0.6195], ["O", "1a", 0.7885, 0.2551, 0.3254]], "relaxed_in": "r²SCAN+U (U = 2.3 eV on Co)", "starting_structure": "a calculated one from the Materials Project"}, "values": {"magnetic_order": "antiferromagnetic", "kind_of_order_is_decided_in_this_method": true, "net_moment_μB_per_formula_unit": 0.0, "site_moments_μB": {"Cu": [0.72, -0.72], "Co": [2.57, -2.57], "O2": [0.04, -0.04]}, "list_of_orders": [{"order": "the ground state's order (spins opposed in all of the Co–Cu pairs at 3.14 Å, all at 3.35 Å, all at 3.69 Å and all of the Cu–Cu pairs at 4.56 Å)", "energy_meV_per_magnetic_atom": -12.5}, {"order": "spins opposed in all of the Co–Cu pairs at 3.14 Å, none at 3.35 Å, none at 3.69 Å and none of the Cu–Cu pairs at 4.56 Å", "energy_meV_per_magnetic_atom": -11.2}, {"order": "Co opposed to Cu (spins opposed in all of the Co–Cu pairs at 3.14 Å, all at 3.35 Å, all at 3.69 Å and none of the Cu–Cu pairs at 4.56 Å)", "energy_meV_per_magnetic_atom": -7.1}, {"order": "parallel spins", "energy_meV_per_magnetic_atom": 0}]}, "ground_state": {"method": "r²SCAN+U", "program": "dft", "energy_above_hull_meV_per_atom": 25}, "notes_on_the_results": {"notes": ["By their coarse meshes of k-points, the list's energies can be several meV off.", "The crystal's relaxation began in space group C2 with 11 atoms in the primitive cell, and didn't keep that symmetry.", "The crystal lies 25 meV per atom above another structure of this formula, one built by analogy with a form of ZnCoP₂O₇, in space group P2_1/c.", "Spins are opposed in all of the Co–Cu pairs at 3.14 Å and in all at 3.35 Å. The spins form alternating (1 0 −2) layers, 2.5 Å apart.", "This is the lowest state found from 17 collinear starts. The list's distances and energies, per Cu or Co atom, are from rougher runs with fewer k-points, on the structure relaxed from parallel spins. With the two compared states relaxed and with the full k-points, this state lies 12.9 meV per Cu or Co atom below parallel spins. The list leaves out further states, from −7.1 up.", "The electrons with a U may settle in several states, and this is the lowest that a search found in this cell. The orbitals with a U have less symmetry than the starting structure, and the atoms were free to follow.", "The crystal has moments on Cu, which has no U, and in our tests on such compounds the gap in r²SCAN+U was typically a third of HSE06's."]}}